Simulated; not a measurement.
{"material": "amorphous Ta₅₆Ti₄₄ oxide", "nominal_atomic_percent": {"O": 69.51, "Ta": 17.07, "Ti": 13.41}, "how_its_cells_were_made": "The learned potential PET-MAD-S 1.6 cooled 6 melts of about 100 atoms (starting temperature 3600 to 4200 K) at 80 to 93 K/ps, with its pressure corrected to DFT's, to 45% of their starting temperature, and then to 300 K in a few ps. VASP, in r²SCAN+rVV10 without spin, then relaxed each glass's atoms and volume at 0 K. Springs kept the hot anions from pairing. So fast a quench leaves more disorder than a real glass has, and the composition may really crystallise or unmix.", "cell": "Number 4 of 6. One cell's values scatter about the glass's.", "atoms_in_the_cell": {"O": 68, "Ta": 16, "Ti": 14}, "structure": {"method": "A learned potential's quench, last relaxed in r²SCAN+rVV10 by our DFT code.", "cubic_cell_side_angstrom": 10.775, "positions_angstrom": {"O": [[2.26, 7.46, 4.07], [5.38, 0.27, 5.41], [1.93, 8.69, 0.98], [0.71, 8.19, 9.57], [1.59, 6.49, 1.97], [3.5, 2.72, 9.58], [9.27, 8.24, 0.58], [8.2, 1.07, 10.13], [5.47, 0.42, 2.43], [4.19, 6.48, 2.17], [10.76, 10.4, 3.57], [2.06, 6.63, 7.42], [8.16, 5.77, 1.59], [0.38, 8.8, 6.59], [6.8, 6.59, 10.62], [8.35, 3.57, 3.96], [2.91, 1.64, 4.99], [2.44, 4.0, 6.41], [7.71, 9.8, 1.95], [3.25, 9.2, 9.42], [10.57, 10.36, 0.0], [6.5, 0.83, 7.74], [1.68, 1.62, 2.5], [10.26, 5.51, 3.36], [9.03, 9.95, 5.63], [4.12, 2.61, 1.39], [4.83, 5.2, 0.0], [6.75, 5.67, 8.04], [9.25, 8.21, 3.5], [0.92, 10.75, 8.29], [5.28, 2.78, 4.15], [6.56, 7.48, 2.57], [0.08, 1.2, 5.87], [5.11, 0.42, 9.96], [8.72, 1.4, 7.0], [10.31, 3.95, 6.35], [2.57, 0.38, 0.17], [0.73, 2.1, 10.38], [8.63, 7.23, 8.87], [1.98, 10.17, 4.92], [7.5, 5.93, 4.6], [1.97, 4.06, 0.48], [6.97, 9.54, 4.31], [3.55, 0.48, 7.58], [3.52, 8.76, 6.35], [1.2, 4.44, 8.8], [10.44, 5.77, 10.62], [6.92, 9.1, 6.86], [7.18, 9.45, 10.14], [9.3, 0.71, 1.93], [6.08, 4.51, 2.62], [8.11, 1.06, 4.42], [5.12, 4.87, 5.53], [2.55, 4.34, 3.86], [7.32, 3.51, 6.19], [9.85, 3.53, 1.12], [4.15, 9.07, 3.54], [5.54, 8.06, 8.85], [9.21, 3.35, 9.06], [6.27, 3.01, 8.85], [7.25, 2.45, 1.71], [4.72, 8.78, 1.07], [9.07, 9.9, 8.32], [4.6, 2.73, 6.89], [10.42, 2.38, 3.84], [0.82, 6.15, 5.43], [4.32, 5.06, 8.34], [2.64, 6.41, 10.14]], "Ta": [[5.94, 5.99, 1.51], [5.78, 4.23, 7.21], [8.67, 6.48, 3.26], [10.72, 3.74, 10.11], [9.01, 2.53, 2.38], [3.07, 7.95, 2.32], [8.74, 10.24, 0.32], [3.62, 10.59, 5.83], [2.34, 2.09, 0.85], [7.19, 10.76, 6.08], [8.93, 10.14, 3.62], [1.47, 9.92, 9.88], [5.89, 9.38, 2.79], [1.84, 7.84, 6.03], [9.38, 2.62, 5.53], [4.7, 1.64, 8.6]], "Ti": [[1.1, 0.94, 4.21], [1.16, 7.03, 0.1], [1.16, 4.99, 6.98], [3.57, 3.35, 5.07], [7.89, 2.0, 8.67], [8.79, 6.74, 10.62], [7.67, 8.71, 8.5], [1.33, 5.72, 3.64], [5.54, 2.23, 2.39], [5.55, 6.29, 9.2], [10.34, 10.41, 7.04], [3.16, 4.65, 9.96], [6.62, 4.28, 4.45], [4.88, 9.37, 10.09]]}}, "density": {"method": "The volume that VASP's r²SCAN+rVV10 gave after the learned potential's quench.", "known_error": "It was 4% from the measured density (root mean square) in 45 oxide glasses and dense films.", "g_per_cm3": 6.18}, "thermal_conductivity": {"method": "Calculated by the harmonic theory of Allen and Feldman, in r²SCAN+rVV10 without spin, by our plane-wave PAW DFT code. That relaxed the cell's atoms again at its volume, to 0.003 eV/Å, and found its force constants by perturbation theory, at 500 eV and Γ. They were interpolated to 4×4×4 wavevectors, with the long-ranged forces of the Born charges. A mode's diffusivity sums its couplings to the others by the heat flux, and we gave that sum's delta function a Gaussian's standard deviation of 1.2 meV, which is four spacings of the lower half of the modes. The modes have Bose–Einstein statistics, and the structure is frozen at every temperature. Anharmonicity, the long free paths of sound waves, any electrons' heat and a film's interfaces are left out.", "known_error": "It usually reads low, and it failed its check on films. For about 55 bulk oxide glasses at room temperature, it gave a median 0.8 of the measured value, and 0.65 to 1.1 for eight in ten. About a quarter of those were measured as diffusivities, which we multiplied by our own heat capacities. For 19 oxide and nitride films the median was 0.8 too, but that range was 0.5 to 1.6, and it predicted the changes between one laboratory's films no better than assuming none. In–Zn and In–Ga–Zn oxides read 0.45 to 0.75, and no oxide of Hf or Zr could be checked. Other temperatures are nearly unchecked, and the cold values can be much lower still, as Si₃N₄'s was at 100 K.", "cautions": ["Some of these results are doubtful; see the notes after them."], "at_300_k_w_per_m_k": 0.757, "along_x_y_and_z_at_300_k_w_per_m_k": [0.805, 0.744, 0.721], "by_temperature_w_per_m_k": {"100 K": 0.349, "150 K": 0.499, "200 K": 0.612, "250 K": 0.696, "300 K": 0.757, "400 K": 0.836, "500 K": 0.882, "600 K": 0.911}, "notes_on_the_results": {"cautions": ["In this cell, some interpolated modes away from Γ are imaginary, and are left out."]}}, "dielectric_response": {"method": "Perturbation theory in r²SCAN+rVV10 by our DFT code, on a shifted 2×2×2 mesh, with the ions' part from the harmonic modes at Γ. One soft mode can dominate that part in a cell.", "known_error": "These weren't themselves checked against measurements. In 356 oxide cells both constants were a median 2% above those of a method in VASP, whose static constant erred by about 25% against measured oxides. That one was 1.6 to 1.8 times too high for five of nine films with much La or Zr, and only 0.4 to 0.6 of the four highest measured constants, those of Nb₂O₅, SrTa₂O₆, LaLuO₃ and a bismuth borate.", "electronic_dielectric_constant": 4.79, "static_dielectric_constant": 23.1, "mean_born_charges_e": {"O": -2.56, "Ta": 6.32, "Ti": 5.21}}, "run_times": ["r²SCAN+rVV10 relaxation, perturbation theory with a field and Allen–Feldman sums in our DFT code (98 atoms): 531 s on 16 vCPUs (AMD EPYC)."]}